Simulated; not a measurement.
{"conductor": "Nb (bcc)", "boundary": "Σ17 (223)[1-10] symmetric tilt boundary", "disorientation_deg": 61.9, "series": ["The resistance of grain boundaries in Nb (bcc): symmetric tilt about [1-10]", "The resistance of the Σ17 (223)[1-10] symmetric tilt boundary in cubic conductors"], "method": "Landauer transmission at zero bias between two semi-infinite perfect crystals, from plane-wave PAW DFT in our DFT code, in r²SCAN, PBEsol and LAK (the meta-GGA of Lebeda, Aschebrock and Kümmel), all on one structure. The junction's potential comes from a slab of 137 atoms, with about 15 Å or more of each crystal, k-points that span 38 Å or more, a Gaussian smearing of 0.1 eV and no search for lower electronic states. Each crystal's potential comes from a bulk run of its own. The plane waves fade out smoothly around 330 eV in r²SCAN, 300 eV in PBEsol and 570 eV in LAK. The conductance per area, G, is averaged over the electrons' energies at 300 K, with the atoms at rest, and is summed over 184 inequivalent k-points in r²SCAN, which the program refined. With G₁ and G₂ the perfect crystals' ballistic conductances, the specific resistance is 1/G − (1/G₁ + 1/G₂)/2, a formula that takes the arriving electrons' directions to be randomised. 1 fΩ m² is 10⁻¹⁵ Ω m². In r²SCAN, PBEsol and LAK we left out the program's second self-consistent run, at 300 K and on refined k-points.", "structure_found_by": "The clean boundary is flat, ordered and at 0 K. 1,538 trials on interatomic potentials, ranked by the learned potential PET-MAD, proposed its forms. r²SCAN relaxed the best in a periodic bicrystal, whose boundaries are about 13 Å apart, and this is the lowest that ended soundly, or the simplest that ties with it. It was then set between two perfect crystals at r²SCAN's lattice, which were held at the offset of that bicrystal's grains, and r²SCAN relaxed the 25 Å between them again, in a slab with about 7 Å or more of each.", "tests": "On 15 ordered grain boundaries in 11 conductors, 25 Å of each crystal in the slab changed the resistance by at most 0.5%. Relaxing a region about 10 Å thicker around each of those boundaries changed its resistance by at most 2%. As a second code, SIESTA with TBtrans repeated 200 of our smaller ordered boundaries in PBEsol, on the same structures and by the same formula. Of those, 95 had a guest, and 183 were drawn at random. It gave no result on 2 more. Our DFT code's whole resistance differed from SIESTA's by a median 1.3%, and by at most 20%.", "lab_check": "This method missed its lab check. As a share of what measured polycrystals show for each boundary crossed, which is itself uncertain by up to twofold, the median resistance of clean coincidence boundaries was about 90% in Al, 20% in Cu and 20% in Ni. Against less certain measurements it was about 50% in Au and 80% in Mo. Aluminium's coherent twin resisted 9 times as much as in its one measurement, in each of two programs. Earlier studies by this method missed too, as real boundaries in bulk metals resisted more than the calculated ones.", "doubts": ["Some of these results are doubtful; see the notes after them."], "results": {"r²SCAN": {"specific_resistance_fOhm_m2": 0.528, "conductance_per_fOhm_m2": 0.9423, "perfect_crystal's_ballistic_conductance_per_fOhm_m2": 1.88, "percent_of_channels_reflected": 49.8, "program's_estimate_of_the_k_sum's_error_in_the_conductance_percent": 0.7}, "PBEsol": {"specific_resistance_fOhm_m2": 0.515, "conductance_per_fOhm_m2": 0.9594, "perfect_crystal's_ballistic_conductance_per_fOhm_m2": 1.9, "percent_of_channels_reflected": 49.4, "program's_estimate_of_the_k_sum's_error_in_the_conductance_percent": 0.8}, "LAK": {"specific_resistance_fOhm_m2": 0.545, "conductance_per_fOhm_m2": 0.9198, "perfect_crystal's_ballistic_conductance_per_fOhm_m2": 1.84, "percent_of_channels_reflected": 50.1, "program's_estimate_of_the_k_sum's_error_in_the_conductance_percent": 0.8}}, "range_across_methods_as_percent_of_their_mean": 5.6, "resistivity_that_one_such_boundary_across_a_line_every_10_nm_would_add_uOhm_cm": {"r²SCAN": 5.28, "PBEsol": 5.15, "LAK": 5.45}, "copper_calculated_likewise": {"boundary": "Σ5 (210)[001] symmetric tilt boundary", "specific_resistance_fOhm_m2": {"r²SCAN": 0.142, "PBEsol": 0.14, "LAK": 0.146}, "this_boundary's_over_that": {"r²SCAN": 3.7, "PBEsol": 3.7, "LAK": 3.7}}, "the_boundary": {"about": "In r²SCAN, for the clean boundary in the periodic bicrystal. A bond joins atoms within 3.99 Å. An atom is disturbed if its neighbours lie, as a root mean square, over a tenth of the shortest bond from their places in either grain.", "lattice_constants_A": [3.303, 3.303, 3.303], "energy_J_m2": 0.929, "excess_volume_A3_per_A2": 0.07, "repeat's_area_A2": 45.0, "the_boundary's_plane_is": "no mirror or glide plane", "disturbed_atoms_per_nm2": 28.9, "net_bonds_missing_per_nm2": 0.0, "shortest_distances_A": {"bicrystal": {"Nb–Nb": 2.51}, "bulk": {"Nb–Nb": 2.86}}}, "its_electrons": {"method": "r²SCAN", "percent_reflected_at_0.15_eV_below_the_Fermi_level_at_it_and_0.15_eV_above": [52, 50, 48], "least_and_most_Bader_charge_e": {"between_the_crystals": {"Nb": [-0.2, 0.15]}, "in_the_lower_crystal": {"Nb": -0.01}}}, "structure": {"repeat_in_the_plane_A": [[4.6718, 0.0, 0.0], [2.3359, 9.6311, 0.0]], "lower_crystal": {"fills_the_heights_below_A": 0.678, "vectors_A": [[-4.6718, 0.0, 0.0], [2.3359, -9.6311, 0.0], [0.0, 2.8327, 0.4006]], "atoms_A": [["Nb", 1.168, 1.72, 6.487]]}, "atoms_between_A": [["Nb", 1.168, 0.586, 0.862], ["Nb", 1.168, 3.4, 1.294], ["Nb", 5.84, 6.23, 1.672], ["Nb", 5.84, 9.084, 2.052], ["Nb", 3.504, 2.288, 2.489], ["Nb", 3.504, 5.117, 2.887], ["Nb", 3.504, 7.948, 3.263], ["Nb", 1.168, 1.139, 3.685], ["Nb", 1.168, 3.981, 4.116], ["Nb", 5.84, 6.837, 4.473], ["Nb", 3.504, 0.021, 4.875], ["Nb", 3.504, 2.83, 5.311], ["Nb", 3.504, 5.691, 5.668], ["Nb", 3.504, 8.55, 6.066], ["Nb", 1.168, 1.691, 6.513], ["Nb", 1.168, 4.535, 6.876], ["Nb", 5.84, 7.435, 7.27], ["Nb", 3.504, 0.572, 7.74], ["Nb", 3.504, 3.371, 8.091], ["Nb", 3.504, 6.274, 8.365], ["Nb", 3.504, 9.14, 8.975], ["Nb", 1.168, 2.211, 9.364], ["Nb", 5.84, 5.083, 9.582], ["Nb", 5.84, 8.078, 10.181], ["Nb", 3.504, 1.165, 10.643], ["Nb", 3.504, 3.891, 10.841], ["Nb", 3.504, 6.726, 10.909], ["Nb", 1.168, 0.176, 11.924], ["Nb", 1.168, 2.879, 12.139], ["Nb", 5.84, 5.741, 12.246], ["Nb", 3.504, 7.48, 13.308], ["Nb", 3.504, 4.677, 13.533], ["Nb", 3.504, 1.995, 13.559], ["Nb", 5.84, 8.964, 13.879], ["Nb", 5.84, 6.166, 14.866], ["Nb", 1.168, 3.341, 14.961], ["Nb", 1.168, 0.566, 15.074], ["Nb", 3.504, 7.361, 15.914], ["Nb", 3.504, 4.432, 16.264], ["Nb", 3.504, 1.616, 16.469], ["Nb", 5.84, 8.538, 16.95], ["Nb", 5.84, 5.605, 17.482], ["Nb", 1.168, 2.729, 17.731], ["Nb", 1.168, 0.008, 18.134], ["Nb", 3.504, 6.801, 18.634], ["Nb", 3.504, 3.894, 18.957], ["Nb", 3.504, 1.088, 19.339], ["Nb", 5.84, 7.948, 19.796], ["Nb", 5.84, 5.086, 20.176], ["Nb", 1.168, 2.225, 20.551], ["Nb", 3.504, 9.056, 21.006], ["Nb", 3.504, 6.226, 21.389], ["Nb", 3.504, 3.374, 21.744], ["Nb", 3.504, 0.555, 22.191], ["Nb", 5.84, 7.351, 22.58], ["Nb", 1.168, 4.501, 22.95], ["Nb", 1.168, 1.678, 23.375], ["Nb", 3.504, 8.48, 23.797], ["Nb", 3.504, 5.637, 24.176], ["Nb", 3.504, 2.808, 24.579], ["Nb", 5.84, 9.597, 25.006], ["Nb", 5.84, 6.749, 25.383], ["Nb", 1.168, 3.934, 25.785]], "upper_crystal": {"fills_the_heights_above_A": 25.983, "vectors_A": [[4.6718, 0.0, 0.0], [-2.3359, 9.6311, 0.0], [0.0, -2.8327, 0.4006]], "atoms_A": [["Nb", 5.84, 7.911, 19.773]]}}, "notes_on_the_results": {"doubts": ["In the transmission's longer slab r²SCAN leaves a force of 0.11 eV/Å on a relaxed atom."]}, "run_times": ["r²SCAN relaxation between two leads, in our DFT code (97 atoms): 19 s on one H100.", "r²SCAN transmission in our DFT code (137 atoms): 76 s on one H100.", "PBEsol transmission in our DFT code (137 atoms): 89 s on one H100.", "LAK transmission in our DFT code (137 atoms): 90 s on one H100."]}